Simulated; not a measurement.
{"formula": "AgTa2O6", "space_group": "P4/mmm", "property": "magnetic ground state among collinear orders", "method": {"name": "r²SCAN", "program": "dft", "known_error": "On oxides and halides that come out as metals without a U in our tests, it told rightly whether a magnet has a net moment or is an antiferromagnet in 25 of 44, and gave moments to 32 of 38 that have no magnetic order. Its competing phases and elements may have used any of our builds. Put on one zero, their energies agreed within 0.13 meV per atom in nine of ten, but about one magnetic run in fifty ended in another state."}, "notes": ["The moments are spins alone, and a site's is that within a sphere whose radius is about 0.4 of its atom's shortest bond.", "A label such as O1 counts that element's sites, in the structure's order.", "The values with spin–orbit coupling rest on a further run, with no atom moved and the spins started along c. All the others leave it out.", "Without a U, r²SCAN can turn an insulating oxide or halide with moments into a metal.", "r²SCAN can give a metal moments that are too large, or that the real one lacks, and can choose the wrong order."], "caution": "Some of these results are doubtful; see the notes after them.", "structure": {"cell": {"a": 3.906, "c": 7.978}, "sites": [["Ag", "1a", 0, 0, 0], ["Ta", "2h", 0.5, 0.5, 0.2605], ["O", "1c", 0.5, 0.5, 0], ["O", "1d", 0.5, 0.5, 0.5], ["O", "4i", 0, 0.5, 0.2366]], "relaxed_in": "r²SCAN", "starting_structure": "a calculated one from the Open Quantum Materials Database"}, "values": {"magnetic_order": "ferromagnetic", "kind_of_order_is_decided_in_this_method": true, "net_moment_μB_per_formula_unit": 1.0, "magnetisation_T": 0.096, "site_moments_μB": {"Ag": 0.17, "O1": 0.41, "O2": 0.03, "O3": 0.11}, "spin_polarisation_at_fermi_level_percent": -97, "whole_band_gap_of_the_insulating_spin_eV": 2.98, "with_spin_orbit": {"sizes_of_spin_moments_μB": {"Ag": 0.17, "O": {"from": 0.03, "to": 0.4}}, "net_spin_moment_μB_per_formula_unit": 0.99}, "without_it_on_the_same_k_points": {"sizes_of_spin_moments_μB": {"Ag": 0.17, "O": {"from": 0.03, "to": 0.41}}, "net_spin_moment_μB_per_formula_unit": 1.0}, "list_of_orders": [{"order": "parallel spins", "energy_meV_per_magnetic_atom": 0}, {"order": "spins opposed in none of the O1–O1 pairs at 3.91 Å and all at 7.98 Å", "energy_meV_per_magnetic_atom": 7.2}, {"order": "spins opposed in all of the O1–O1 pairs at 3.91 Å and none at 7.98 Å", "energy_meV_per_magnetic_atom": 49}, {"order": "spins opposed in all of the O1–O1 pairs at 3.91 Å and all at 7.98 Å", "energy_meV_per_magnetic_atom": 50}]}, "ground_state": {"method": "r²SCAN", "program": "dft", "energy_above_hull_meV_per_atom": 124}, "notes_on_the_results": {"notes": ["By their coarse meshes of k-points, the list's energies can be several meV off.", "The polarisation is averaged over about 0.1 eV, and is negative since it favours the minority spin.", "This is the lowest state found from 15 collinear starts. The list's distances and energies, per magnetic atom, are from rougher runs with fewer k-points, on the structure relaxed from parallel spins. With the full k-points, and relaxed only where that promised a gain, the best other state lies 6.6 meV per magnetic atom higher. The list leaves out further states, from +57 up. The atoms that count as magnetic here are 1/6 of the O.", "It is a half-metal, with its gap in the majority spin."]}}